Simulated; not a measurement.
{"formula": "MnPd3Al4", "space_group": "P4/mmm", "property": "plasma frequency and Fermi velocity", "method": {"name": "r²SCAN", "program": "The DFT code and BoltzTraP2 26.3.1", "known_error": "In our tests on 28 metals, its plasma frequencies missed the measured ones by 13% in the median and were mostly too high, most of all in the magnets Fe and FeSn, at 1.7 and 2.6 times the measured."}, "notes": ["BoltzTraP2 interpolated the bands from 1518 irreducible k-points. The sums over the Fermi surface are at 300 K, without spin–orbit coupling. The plasma frequency is Drude's, unscreened. All electrons are taken to have one mean free path λ, which isn't calculated. Correlations that make electrons heavier are left out.", "These are the figures of the magnetic order that is given, and can change much with that order.", "The remaining notes are on the crystal's structure and ground state.", "r²SCAN can give a metal moments that are too large, or that the real one lacks, and can choose the wrong order."], "structure": {"cell": {"a": 2.99, "c": 12.682}, "sites": [["Mn", "1a", 0, 0, 0], ["Pd", "1b", 0, 0, 0.5], ["Pd", "2g", 0, 0, 0.2519], ["Al", "2h", 0.5, 0.5, 0.127], ["Al", "2h", 0.5, 0.5, 0.3764]], "relaxed_in": "r²SCAN", "starting_structure": "a calculated one from the Alexandria database"}, "values": {"plasma_frequency_eV": 5.35, "rms_fermi_velocity_1e5_m_per_s": 6.81, "resistivity_times_mean_free_path_1e-16_ohm_m2": 12.5, "lowest_plasma_frequency_eV": 4.25, "highest_plasma_frequency_eV": 5.82, "resistivity_times_mean_free_path_along_best_axis_1e-16_ohm_m2": 10.6, "resistivity_times_mean_free_path_along_worst_axis_1e-16_ohm_m2": 19.8}, "ground_state": {"method": "r²SCAN", "program": "dft", "energy_above_hull_meV_per_atom": 41, "magnetic_order": "antiferromagnetic"}, "notes_on_the_results": {"notes": ["The plasma frequency is 5.82 eV in the ab plane and 4.25 along c, with a root mean square of 5.35. On their own k-mesh, these sums have 0.33 states per eV and atom at the Fermi level.", "The resistivity times λ is 10.6 × 10⁻¹⁶ Ω m² in the ab plane and 19.8 along c, with a harmonic mean of 12.5."]}, "run_times": {"this_property": ["r²SCAN single point with band energies, 13 runs (16 atoms, 392 k-points, spin-polarised): from 18 s (bands at 55 k-points) to 50 s (bands at 320 k-points) on 16 vCPUs (AMD EPYC), summing to 8.2 min.", "BoltzTraP2, band interpolation and Boltzmann transport, 5 runs (16 atoms, 18 bands): from 14 s (55 irreducible k-points) to 39 s (1,518 irreducible k-points) on 4 vCPUs (AMD EPYC), summing to 99 s.", "Together these used 2.3 vCPU-hours."]}}